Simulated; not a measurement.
{"material": "amorphous Si₂₂Sb₁₂Se₃₉Te₂₇", "nominal_atomic_percent": {"Sb": 12.0, "Se": 39.0, "Si": 22.0, "Te": 27.0}, "how_its_cells_were_made": "A learned potential (a NEP) cooled 6 melts of about 100 atoms (starting temperature 1200 K) at 0.7 K/ps, under 0.3 GPa, and another, PET-MAD, annealed them. VASP, in r²SCAN+rVV10 without spin, then relaxed each glass's atoms and volume at 0 K. The melts were cooled under a load, which was chosen to bring six trial glasses near their measured densities. So fast a quench leaves more disorder than a real glass has, and the composition may really crystallise or unmix.", "cell": "Number 6 of 6. One cell's values scatter about the glass's.", "atoms_in_the_cell": {"Sb": 12, "Se": 39, "Si": 22, "Te": 27}, "structure": {"method": "A learned potential's quench, last relaxed in r²SCAN+rVV10 by our DFT code.", "cubic_cell_side_angstrom": 15.003, "positions_angstrom": {"Sb": [[2.28, 1.12, 11.06], [6.64, 5.6, 1.58], [2.57, 9.55, 7.67], [4.97, 10.97, 4.27], [6.38, 2.93, 12.5], [3.53, 1.72, 7.08], [10.03, 6.39, 3.54], [7.4, 14.74, 6.04], [1.13, 12.05, 4.45], [7.43, 3.81, 3.78], [14.76, 2.67, 6.39], [5.04, 13.6, 14.07]], "Se": [[2.35, 7.28, 9.87], [11.33, 7.21, 1.46], [5.9, 11.85, 12.34], [0.37, 9.59, 5.06], [2.82, 9.82, 12.72], [14.69, 8.43, 12.25], [11.17, 0.47, 5.43], [1.21, 6.22, 5.16], [13.73, 0.4, 14.23], [4.13, 4.1, 11.53], [14.97, 4.97, 1.75], [9.34, 10.41, 1.93], [5.24, 3.11, 14.85], [7.67, 7.41, 3.13], [9.65, 2.56, 2.33], [8.42, 4.58, 7.06], [12.03, 3.77, 15.0], [5.72, 2.34, 8.4], [12.53, 12.36, 4.47], [11.24, 13.09, 0.05], [8.62, 5.39, 14.84], [2.04, 13.88, 12.41], [3.39, 4.93, 2.37], [9.02, 10.46, 13.47], [11.43, 6.73, 12.66], [13.99, 12.16, 12.43], [14.87, 12.42, 1.14], [5.09, 4.22, 5.21], [14.03, 4.53, 11.95], [8.14, 10.68, 10.01], [6.51, 13.04, 7.82], [4.55, 10.17, 9.22], [2.63, 6.07, 13.91], [12.57, 9.84, 14.76], [5.61, 6.14, 8.41], [11.29, 10.34, 8.07], [13.34, 0.69, 2.6], [0.65, 10.56, 9.21], [1.39, 2.57, 4.35]], "Si": [[14.81, 14.72, 1.1], [1.41, 4.66, 3.5], [9.76, 3.47, 0.31], [10.57, 12.51, 7.81], [6.14, 4.25, 7.2], [5.05, 9.94, 13.25], [8.46, 12.69, 8.95], [10.67, 13.2, 5.56], [1.87, 6.01, 1.04], [1.85, 8.15, 4.06], [13.1, 14.59, 4.6], [13.39, 6.69, 11.51], [3.8, 8.8, 10.88], [3.45, 3.94, 13.67], [9.28, 9.39, 8.54], [7.79, 11.01, 0.33], [11.92, 4.48, 12.86], [14.82, 14.3, 12.49], [10.58, 10.88, 0.08], [7.79, 6.62, 7.88], [0.36, 8.49, 10.07], [13.19, 12.03, 14.57]], "Te": [[12.33, 13.91, 8.92], [8.53, 12.73, 4.37], [8.67, 14.43, 10.74], [11.15, 13.39, 11.36], [11.04, 8.53, 5.05], [13.07, 8.25, 3.09], [5.89, 7.94, 11.97], [2.21, 0.63, 1.06], [5.06, 14.89, 4.51], [9.43, 7.15, 9.68], [13.56, 7.09, 9.02], [4.28, 8.27, 4.76], [7.02, 1.19, 2.87], [3.28, 12.11, 6.35], [10.31, 3.03, 11.53], [9.22, 1.61, 13.65], [1.43, 2.47, 14.1], [1.68, 8.47, 1.55], [5.67, 9.65, 0.69], [1.57, 3.45, 8.36], [7.43, 13.5, 0.62], [14.99, 14.82, 6.31], [14.41, 0.96, 10.71], [7.96, 8.72, 6.45], [3.03, 11.79, 2.4], [2.97, 14.55, 8.78], [5.4, 0.34, 11.82]]}}, "density": {"method": "The volume that VASP's r²SCAN+rVV10 gave after the learned potential's quench.", "known_error": "It was about 4% under the measured density in 32 chalcogenide glasses and films.", "g_per_cm3": 4.23}, "thermal_conductivity": {"method": "Calculated by the harmonic theory of Allen and Feldman, in r²SCAN+rVV10 without spin, by our plane-wave PAW DFT code. That relaxed the cell's atoms again at its volume, to 0.003 eV/Å, and found its force constants by perturbation theory, at 300 eV and Γ. They were interpolated to 4×4×4 wavevectors, with the long-ranged forces of the Born charges. A mode's diffusivity sums its couplings to the others by the heat flux, and we gave that sum's delta function a Gaussian's standard deviation of 0.4 meV, which is four spacings of the lower half of the modes. The modes have Bose–Einstein statistics, and the structure is frozen at every temperature. Anharmonicity, the long free paths of sound waves, any electrons' heat and a film's interfaces are left out.", "known_error": "It usually reads low, and it failed its check on changes. For about 35 chalcogenide glasses and films at room temperature, it gave a median of about 0.75 of the measured value, and 0.6 to 1.15 for eight in ten. Most bulk selenides read about 0.7, as did Ge₂Sb₂Te₅, the best-measured film, while one laboratory's films and two Te-rich glasses mostly read high. It followed the changes among bulk Ge–Ga–Se glasses, but among like tellurides it did worse than assuming none. Other temperatures are unchecked, and many such glasses soften or crystallise below 600 K.", "at_300_k_w_per_m_k": 0.116, "along_x_y_and_z_at_300_k_w_per_m_k": [0.128, 0.105, 0.114], "by_temperature_w_per_m_k": {"100 K": 0.104, "150 K": 0.11, "200 K": 0.113, "250 K": 0.115, "300 K": 0.116, "400 K": 0.117, "500 K": 0.118, "600 K": 0.118}}, "dielectric_response": {"method": "Perturbation theory in r²SCAN+rVV10 by our DFT code, on one shifted k-point, with the ions' part from the harmonic modes at Γ. One soft mode can dominate that part in a cell.", "known_error": "These weren't checked against measurements, and defect levels in a quenched cell's gap can inflate them. In 99 chalcogenide cells the electronic constant was a median 6% above that of a method in VASP, and the static one 9%. In this cell, the program warned that the k-points may be too few for this response.", "electronic_dielectric_constant": 7.34, "static_dielectric_constant": 11.1, "mean_born_charges_e": {"Sb": 2.24, "Se": -1.45, "Si": 2.24, "Te": -0.73}}, "run_times": ["r²SCAN+rVV10 relaxation, perturbation theory with a field and Allen–Feldman sums in our DFT code (100 atoms): 1,028 s on 16 vCPUs (AMD EPYC)."]}